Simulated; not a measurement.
{"formula": "ZrTe", "space_group": "Pnma", "property": "optical response and colour of a metal", "method": {"name": "r²SCAN", "program": "dft", "known_error": "In our tests on 21 metals, its reflectance near 633 nm missed the measured one by 4 percentage points in the median, but by 19 to 28 in copper, TiN and AuAl₂, and in an earlier test by 38 in VN."}, "notes": ["The spectrum is that of independent particles, without local fields or spin–orbit coupling. The free electrons' damping isn't calculated, but taken as 0.1 eV. The transitions between bands are smeared by 0.1 eV, and their lifetimes, which would smooth peaks and dips, are left out.", "A reflectance is a flat surface's at normal incidence, and the colour is that of its mirror reflection in daylight. They and ε are means over polarisations. The film is free-standing and has that mean ε, and the sunlight is AM1.5G. The sphere is far smaller than the wavelength, and a value for a range is a mean over photon energy.", "The lowest plasmon is taken as the first energy at which ε₁ rises through zero with an ε₂ under 2, or under 5 if that zero is sharp. The strongest peak of energy loss can lie far higher. Over 8 eV ε₁ often grazes zero, so the plasmon can be many eV wide, and another zero could have counted. Its energy hasn't been tested against measurement.", "The remaining notes are on the crystal's structure and ground state.", "A real form can lie above another if it is made at high pressure or temperature. DFT can also misrank two forms, as r²SCAN puts rutile above anatase, and hcp Co above bcc."], "structure": {"cell": {"a": 7.439, "b": 3.813, "c": 6.992}, "sites": [["Zr", "4c", 0.0077, 0.25, 0.1876], ["Te", "4c", 0.2087, 0.25, 0.5752]], "relaxed_in": "r²SCAN", "starting_structure": "a measured one from the Crystallography Open Database"}, "values": {"unscreened_plasma_energy_of_free_electrons_eV": 2.01, "least_unscreened_plasma_energy_over_polarisations_eV": 1.66, "polarisation_of_plasmon_and_onset": "along b", "lowest_plasmon_eV": 17.81, "interband_onset_eV": null, "reflectance_percent": {"450 nm": 39, "550 nm": 43, "633 nm": 44, "650 nm": 44}, "permittivity_at_633_nm": {"ε1": 6.3, "ε2": 15}, "interband_ε2": {"0.5 eV": 35, "0.75 eV": 32, "1 eV": 19, "1.25 eV": 17, "1.5 eV": 19, "2 eV": 15, "3 eV": 13, "5 eV": 11}, "colour_CIELAB": {"L*": 71, "a*": 1, "b*": 4, "C*": 4}, "sunlight_absorbed_by_an_opaque_piece_percent": 54, "daylight_through_a_10_nm_film_percent": 33, "width_of_hyperbolic_range_eV": 0.0, "absorption_of_a_small_sphere_in_water_um2_per_um3": {"400 to 700 nm": 14, "700 to 1350 nm": 5.8}, "mean_interband_ε2_from_800_to_2500_nm": 24}, "ground_state": {"method": "r²SCAN", "program": "dft", "energy_above_hull_meV_per_atom": 25, "magnetic_order": "none"}, "notes_on_the_results": {"notes": ["The free electrons' plasma energy is 2.01 eV (2.1 along a, 2.2 along b and 1.7 along c). The plasmon is given for light polarised along b, where the crystal conducts best. That polarisation's ε₁ first rises through zero at 0.26 eV, but with an ε₂ of 61 that is too damped to count as a plasmon. The lowest zero that is sharp, or has little loss, is the plasmon at 17.81 eV.", "Up to 8 eV, the mean ε₂ of the transitions between bands has a local peak of 13 at 5.6 eV. For light polarised along b, the ε₂ of the transitions between bands is already over 1 at 0.3 eV, the lowest energy that is looked at, so no onset is given. A clear window, in which it stays under 1 just above the plasmon, is looked for only where the plasmon lies under 5 eV.", "At 633 nm, by axis, ε is 8.9 + 11i along a, 2.7 + 14i along b and 7.2 + 20i along c. Depending on the polarisation, it reflects 38% along a, 44% along b and 49% along c, a contrast of 11 points.", "The absorption of a small sphere of it in water has no strong, clear peak between 0.5 and 5 eV, but rises to 38 μm² per μm³ by 5 eV. The sphere's plasmon needs ε₁ near −3.5 and a small ε₂.", "From 0.77 eV to 1.27 eV, ε₁ is negative for one polarisation and positive for another, and that is the widest of several such stretches. But to count as hyperbolic it has to be larger in size than ε₂ in both, and no such range is 0.05 eV wide. Within that stretch it comes nearest at 1.00 eV, where ε is 6.3 + 17i along a, −6.7 + 30i along b and 18 + 13i along c.", "The remaining notes are on the crystal's structure and ground state.", "The crystal lies 25 meV per atom above another structure of this formula, a measured one (COD 1541211) in space group P-6m2."]}, "run_times": {"this_property": ["r²SCAN single point with independent-particle optics (8 atoms, 320 k-points, 76 empty bands): 56 min on 4 vCPUs (AMD EPYC)."]}}